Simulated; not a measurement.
{"formula": "Co3RhIr2", "space_group": "P2_1/m", "property": "magnetocrystalline anisotropy and orbital moments", "method": {"name": "r²SCAN with spin–orbit coupling, in the projected form, by second variation, summed by tetrahedra, without the spins' canting", "program": "dft", "known_error": "On 20 ferromagnetic metals in our tests, given their measured structures and orders, it had the measured easy direction for 16 and the anisotropy constant within a factor of two for 10, but another order can reverse its sign. r²SCAN has no unique form for spins that can tilt. On 60 random magnets with small cells, in the DFT code but with smearing, older PAW data and coarser k-meshes, the spin–orbit part in its multicollinear form, which we trust less, differed from the projected form's by a median of 21%, and had the other sign for 6."}, "notes": ["The anisotropy field is 2K/M, the magnetic hardness is √(K/μ₀M²), and the bound on the energy product is for a coercivity as large as that field.", "With so heavy an element, second variation can be a third off a self-consistent result.", "The anisotropy is for 0 K, and includes the dipolar energy. We haven't tested the orbital moments against measurements.", "An element's sites are numbered as they come in the structure.", "The remaining notes are on the crystal's structure and ground state.", "r²SCAN puts the magnetic metals Cr, Fe and Co too low in energy beside many of their compounds, so one that has been made can seem unstable, most of all where that element is among its competing phases.", "r²SCAN can give a metal moments that are too large, or that the real one lacks, and can choose the wrong order."], "caution": "The crystal's structure or ground state is in some doubt; see the notes after the results.", "structure": {"cell": {"a": 4.604, "b": 2.656, "c": 12.687, "beta": 96.91}, "sites": [["Co", "2e", 0.1384, 0.25, 0.1688], ["Co", "2e", 0.2514, 0.25, 0.4996], ["Co", "2e", 0.3589, 0.25, 0.8321], ["Rh", "2e", 0.5289, 0.25, 0.3339], ["Ir", "2e", 0.7502, 0.25, 0.9993], ["Ir", "2e", 0.9723, 0.25, 0.666]], "relaxed_in": "r²SCAN", "starting_structure": "a calculated one from the Alexandria database"}, "values": {"anisotropy_constant_MJ_per_m3": 5.13, "anisotropy_energy_meV_per_magnetic_atom": 0.82, "easy_axis": "[0.19 0 1]", "hard_axis": "b", "direction_is_clear_of_the_k_point_error": true, "anisotropy_field_T": 11, "magnetic_hardness_parameter": 2.07, "bound_on_the_energy_product_kJ_per_m3": 299, "spin_magnetisation_T": 1.23, "orbital_moments_μB": {"spins along [0.19 0 1]": {"Co1": 0.113, "Co2": 0.106, "Co3": 0.106, "Rh": 0.032, "Ir1": 0.04, "Ir2": 0.05}, "spins along [1 0 0.02]": {"Co1": 0.085, "Co2": 0.096, "Co3": 0.086, "Rh": 0.057, "Ir1": 0.112, "Ir2": 0.095}}}, "ground_state": {"method": "r²SCAN", "program": "dft", "energy_above_hull_meV_per_atom": 50, "magnetic_order": "ferromagnetic", "kind_of_order_is_decided_in_this_method": false}, "notes_on_the_results": {"notes": ["Spin–orbit coupling is added to the collinear state by second variation. In r²SCAN the spin moments within atomic spheres are Co1 2.16, Co2 2.19, Co3 2.19, Rh 0.69, Ir1 0.59, Ir2 0.65 μB. The magnetic atoms are taken to be those of Co1, Co2 and Co3.", "The easiest direction is [0.19 0 1]. Spins along [1 0 0.02] cost 0.82 meV per magnetic atom more, and along b, the hardest, 1.67. The barrier between the first two is K = 5.13 MJ/m³, to within about 0.19 from the k-points and how they are summed.", "In meV per magnetic atom, the energy along [1 0 0.02] less that along [0.19 0 1] is made of +0.83 from spin–orbit coupling in second variation with smearing, +0.01 from removing the smearing and −0.02 from the dipolar fields between the atoms (without a sample's shape). Half the change in each element's spin–orbit energy is Co −0.32, Rh +0.01, Ir +1.27. That splits what two elements cause together equally between them, and would add up to the first part if second order were exact.", "Orbital moments are means over a site's atoms, projected on orthogonalised (Löwdin) atomic orbitals, in second variation, and positive where parallel to the atom's spin.", "The dipolar part is summed over the spin density of the run without spin–orbit coupling. It leaves out each atom's field on itself, taking an atom to be all the points that lie nearest to it.", "In its projected form, r²SCAN sees the spin density only along the direction that is being tested, so a tilt of the spins away from that direction has no exchange field. Symmetry lets the spins cant when they lie along some of these directions. The projected form leaves out the energy of that canting, which can exceed the whole anisotropy, and reverse its sign.", "The finest k-mesh has 6,912 points. The directions' energies are summed on it by tetrahedra, which have no smearing but converge more slowly with the k-mesh. The density, the spin and orbital moments and the elements' shares have a Gaussian smearing of 0.1 eV. The PAW data and the cutoff, of 627 eV, are the defaults of the DFT code.", "The remaining notes are on the crystal's structure and ground state.", "The magnetic order is undecided, since the lowest states are too close to rank with confidence."]}, "run_times": {"this_property": ["r²SCAN single point (12 atoms, 256 k-points, spin-polarised): 96 s on 8 vCPUs (Intel Xeon).", "NumPy and SciPy, dipolar sum over the spin density: 9 s on 8 vCPUs (Intel Xeon).", "r²SCAN single point with force-theorem magnetic anisotropy, continued from the converged state, 3 runs (12 atoms, 256 k-points, spin-polarised): from 3.4 min to 34 min (6,912-point k-mesh for the non-self-consistent bands) on 8 vCPUs (Intel Xeon), summing to 51 min.", "Together these used 7.1 vCPU-hours."]}}